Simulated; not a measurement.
{"formula": "Ba2Au", "space_group": "C2/m", "property": "magnetic ground state among collinear orders", "method": {"name": "r²SCAN+rVV10", "program": "dft", "known_error": "On metals with no moment on V to Ni or in an f shell in our tests, it told rightly whether a magnet has a net moment or is an antiferromagnet in 4 of 7, gave moments to 7 of 18 that have no magnetic order, and made weak magnets' moments several times too large. Its competing phases and elements may have used any of our builds. Put on one zero, their energies agreed within 0.13 meV per atom in nine of ten, but about one magnetic run in fifty ended in another state."}, "notes": ["The values with spin–orbit coupling rest on a further run, with no atom moved and the spins started along c. All the others leave it out."], "caution": "Some of these results are doubtful; see the notes after them.", "values": {"magnetic_order": "ferromagnetic", "kind_of_order_is_decided_in_this_method": false, "net_moment_μB_per_formula_unit": 0.1, "magnetisation_T": 0.009, "spin_polarisation_at_fermi_level_percent": -9, "with_spin_orbit": {"net_spin_moment_μB_per_formula_unit": 0.13}, "without_it_on_the_same_k_points": {"net_spin_moment_μB_per_formula_unit": 0.15}, "list_of_orders": [{"order": "parallel spins", "energy_meV_per_magnetic_atom": -3.9}, {"order": "no moments", "energy_meV_per_magnetic_atom": 0}]}, "structure": {"cell": {"a": 15.364, "b": 4.317, "c": 9.891, "beta": 127.99}, "sites": [["Ba", "4i", 0.0822, 0, 0.407], ["Ba", "4i", 0.3296, 0, 0.922], ["Au", "4i", 0.3801, 0, 0.2996]], "relaxed_in": "r²SCAN+rVV10", "starting_structure": "a calculated one from the Alexandria database"}, "ground_state": {"method": "r²SCAN+rVV10", "program": "dft", "energy_above_hull_meV_per_atom": 5}, "notes_on_the_results": {"notes": ["By their coarse meshes of k-points, the list's energies can be several meV off.", "The polarisation is averaged over about 0.1 eV, and is negative since it favours the minority spin.", "The magnetic order is undecided, since a rougher run with opposed spins, which are slight within the atomic spheres, ended near or below parallel spins and wasn't followed up. The values are for the lowest of the other states. The moment lies between the atoms. DFT often gives a metal weak moments that the real one lacks, so this one's may not be real.", "No state is clearly lower than this one, of those found from eight collinear starts. The list's distances and energies, per magnetic atom, are from rougher runs with fewer k-points, on the structure relaxed from parallel spins. With the two compared states relaxed and with the full k-points, the best other state lies 4.7 meV per magnetic atom higher. Most of the moment lies outside the spheres of the atoms that count as magnetic, so these energies aren't couplings between those atoms' spins. One rougher run, whose opposed spins are slight within the atomic spheres, ended 1.4 meV per magnetic atom above parallel spins, and isn't counted among the other states. So parallel spins may lead by less or not at all. The atoms that count as magnetic here are half of the Ba.", "Its states at the Fermi level have no value with spin–orbit coupling, since the ground state and the further runs with it and without it don't all have the same net moment, which may or may not be the coupling's doing."]}}